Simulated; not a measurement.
{"step": "CCHCHCHC* → CHCHC* + CHC*", "face": "γ-TiAl(110)", "about": "Part of a network of reactions for the thermal atomic layer deposition of TiAl on itself. The slab was cut from the crystal at rev-vdW-DF2's lattice (a = 2.808, c = 4.064 Å), and is 8.4 Å thick, with its lowest 57% of atoms held and Al outermost. Its indices are those of the usual four-atom cell, whose a is √2 times that one. In rev-vdW-DF2 it had the lowest surface energy, by only 1 to 3%, of 8 endings of 5 low-index faces that aren't polar, each in its smallest cell, at chemical potentials midway between those of the film's equilibria with its two neighbouring solids. In rev-vdW-DF2's tests of this slab with Cl, CO and an adatom, a finer k-mesh than the energies' moved an energy of adsorption by up to 0.02 eV (1.3%), a wider cell (where the site was the same) by 0.02 eV (1.4%), and more held layers by 0.09 eV (6.0%), where the percentages are of those energies' mean size. The film is taken to be this form of the crystal, though it may grow in another, or be amorphous. The clean slab has no moment in rev-vdW-DF2, but r²SCAN+rVV10 has a magnetic state that is 5 meV an atom lower, which isn't used.", "method": "Plane-wave PAW DFT in our DFT code. rev-vdW-DF2 made the structures and vibrations, from starts that learned potentials proposed, and r²SCAN+rVV10, optB88-vdW and RPBE are single points on those structures. optB88-vdW is close kin to rev-vdW-DF2, so their agreement shows little, and RPBE has no dispersion, so it binds large fragments too weakly. A star marks what is adsorbed. Each fragment is alone in its cell on a clean face, where a film that grows is crowded and rough. Energies are electronic, with no zero-point energy unless they say so. The slab is Al48Ti36, with its lowest 48 atoms held, in a cell of 1.37 nm² by 25 Å, with a dipole correction. Its k-mesh is 2×2 shifted for structures and 3×3 for energies, which are extrapolated from a Gaussian smearing of 0.2 eV. Each energy had a search for lower electronic states. rev-vdW-DF2's also tested for a magnet, and the other methods have spin only where it found one. Wavenumbers are with the slab held still, so by the reduced mass the stretch of a bond to one of its atoms is too low, by up to about half where that atom is much the lighter. Reactants and products are each at their lowest found, and apart, from runs that aren't among those timed here. Atoms count as bonded within 1.22 times the sum of their covalent radii plus 0.1 Å, and hollows of different stacking aren't told apart.", "search": "The learned potential PET-MAD began 18 scans and 40 guesses with the bonds half made, and refined the lowest, which it also tried at 24 other places. Another learned potential climbed from 32 copies of the lowest tops. DFT tried 1 of the lowest paths, and a lower one may exist. Moves between sites and conformers are taken to be faster than the step. One calculator jumped between all these structures, which is the likely cause of any warning on its trajectory's energy.", "known_errors": ["Against 15 barriers of small molecules on Ru, Rh, Ir and NiAl, derived from measurements (three are those of functionals that match molecular beams, one of them RPBE), the mean absolute error was 0.41 eV (46% of the mean size) in rev-vdW-DF2, 0.50 (55%) in r²SCAN+rVV10, 0.35 (39%) in optB88-vdW and 0.16 (18%) in RPBE. On average rev-vdW-DF2 put the 7 from the gas 0.56 eV (77%) too low, the 5 splittings on the surface 0.29 eV (31%) too low and the 3 recombinations 0.28 eV (22%) too high. In rev-vdW-DF2, 29 differences between them of over 0.2 eV (0.87 on average) were 58% off, and 86% had the right sign. So rev-vdW-DF2 missed our pass mark (0.2 eV and 25%, with differences under 50% off and 85% right in sign). RPBE met it. Trends between faces are barely tested. No measured case had a halogen, a precursor or a large ligand, or was on Mo or a silicide.", "A random 162 steps were searched again on PET-MAD alone, about three times as hard and from another seed. In rev-vdW-DF2 its top was over 0.1 eV lower (about 14% of a typical barrier) in 24, and that much higher in 11. Only 10 of the lower ones were converged saddles that lead to the products, and those were at most 0.5 eV lower.", "As a test of the program alone, VASP made r²SCAN+rVV10 single points on the same structures for 1099 steps of smaller fragments without spin. Its barriers differed from our DFT code's by a mean 0.004 eV (0.6% of their mean size), and by at most 0.03."], "outcome": "The top is a saddle that was converged on DFT's forces, with a negative curvature along its mode. DFT relaxations from its two sides gave the structures before and after it. Those could stop at 0.05 eV/Å, so either may be a shelf and no true minimum.", "top_above_the_reactants_eV": {"rev-vdW-DF2": 1.47, "r²SCAN+rVV10": 1.5, "optB88-vdW": 1.47, "RPBE": 1.52, "range": "0.05 eV, 3% of their mean size (0.03 eV without RPBE)"}, "reaction_energy_eV": {"rev-vdW-DF2": 0.46, "r²SCAN+rVV10": 0.4, "optB88-vdW": 0.5, "RPBE": 0.7, "range": "0.30 eV, 58% of their mean size (0.10 eV without RPBE)", "signs": "agree"}, "rates": {"about": "By transition-state theory, at kT/h over the highest in free energy of the top and the two sides, with no tunnelling, diffusion or count of equivalent paths. Where two fragments meet, a constant is per site, and is to be multiplied by both coverages. The adsorbate's atoms vibrate harmonically on a rigid slab, with imaginary modes and those under 50 cm⁻¹ raised to that, which understates the entropy of what is loosely bound.", "°C": [200, 300, 400], "forward": {"rev-vdW-DF2_zero_point_change_to_the_top_eV": -0.09, "rev-vdW-DF2_prefactor_over_the_top_at_300_°C_per_s": "1.2e+12", "log10_rate_constant_per_s": {"rev-vdW-DF2": [-2.6, 0.0, 1.8], "r²SCAN+rVV10": [-3.0, -0.3, 1.6], "optB88-vdW": [-2.6, 0.0, 1.8], "RPBE": [-3.2, -0.5, 1.4], "range": [0.6, 0.5, 0.4], "range_without_RPBE": [0.4, 0.3, 0.2]}}, "backward": {"rev-vdW-DF2_zero_point_change_to_the_top_eV": 0.03, "rev-vdW-DF2_prefactor_over_the_top_at_300_°C_per_s": "7.1e+12", "log10_rate_constant_per_s": {"rev-vdW-DF2": [1.8, 3.7, 5.1], "r²SCAN+rVV10": [0.8, 3.0, 4.4], "optB88-vdW": [2.2, 4.1, 5.4], "RPBE": [3.8, 5.4, 6.5], "range": [3.0, 2.4, 2.1], "range_without_RPBE": [1.4, 1.1, 1.0]}}}, "in_rev-vdW-DF2": {"apart": {"CCHCHCHC*": "C to 2 Al and 2 Ti (×2)", "CHC*": "C to 2 Al and 2 Ti; C to 2 Al and 1 Ti", "CHCHC*": "C to 2 Al and 2 Ti (×2); C to 1 Al and 1 Ti"}, "along_the_path": {"before": {"eV_against_the_top_on_the_structures_mesh": -0.25, "parting_C2–C4_Å": 1.59, "bonded": "C to 2 Al and 2 Ti (×2); C to 2 Al and 1 Ti; C to 1 Al (×2)"}, "top": {"eV_against_the_top_on_the_structures_mesh": 0.0, "parting_C2–C4_Å": 2.06, "bonded": "C to 2 Al and 2 Ti (×2); C to 2 Al and 1 Ti; C to 2 Al; C to 1 Al"}, "after": {"eV_against_the_top_on_the_structures_mesh": -1.03, "parting_C2–C4_Å": 3.26, "bonded": "C to 2 Al and 2 Ti (×2); C to 2 Al and 1 Ti; C to 2 Al; C to 1 Al"}}, "at_the_top": {"bonds_to_the_slab_Å": {"C1–Ti(s)": [2.04, 2.15], "C1–Al(s)": [2.14, 2.21], "C2–Al(s)": [2.21, 2.33], "C2–Ti(s)": [2.26], "C4–Al(s)": [2.01, 2.55], "C6–Al(s)": [2.22], "C8–Ti(s)": [2.03, 2.35], "C8–Al(s)": [2.13, 2.13]}, "own_bonds_Å": {"C1–C2": 1.42, "C2–H3": 1.1, "C4–H5": 1.1, "C4–C6": 1.43, "C6–H7": 1.1, "C6–C8": 1.45}, "bader_charge_e": -4.59, "bader_charges_e": {"C1": -1.51, "C2": -0.72, "H3": 0.05, "C4": -0.63, "H5": 0.03, "C6": -0.25, "H7": 0.03, "C8": -1.58}, "work_function_eV": {"clean": 4.29, "with_it": 4.02}, "d_band_centre_of_the_bonded_atoms_when_clean_eV": 1.13, "largest_move_of_a_slab_atom_Å": 0.46, "wavenumbers_cm-1": "295i 179 218 308 352 362 384 396 459 495 529 650 784 832 911 1010 1020 1126 1147 1200 1289 2954 2994 3022", "structure_Å": "C1 0.00 0.00 0.31; C2 -0.49 -1.21 0.87; H3 -0.06 -1.67 1.77; C4 -2.32 -1.05 1.80; H5 -1.93 -0.93 2.82; C6 -3.22 -2.14 1.60; H7 -3.47 -2.78 2.46; C8 -3.84 -2.37 0.31; Ti(s) 0.01 -1.41 -1.32; Ti(s) 0.05 1.42 -1.16; Al(s) 2.13 0.06 0.11; Al(s) -2.19 0.28 0.30; Al(s) -1.78 -2.82 0.05; Ti(s) -3.96 -4.10 -1.27; Ti(s) -3.94 -1.33 -1.43; Al(s) -5.94 -2.70 0.10"}}, "run_times": ["a search for a fragment's poses with the learned potential PET-MAD (92 atoms): 858 s on 16 vCPUs (Intel Xeon).", "a search for a step's saddles with the learned potential PET-MAD (92 atoms): 453 s on 16 vCPUs (AMD EPYC).", "rev-vdW-DF2 search for a saddle and its ends in our DFT code, with the learned potential PET-MAD choosing the steps (92 atoms): 326 s on 16 vCPUs (AMD EPYC).", "rev-vdW-DF2 relaxation of a slab in our DFT code (84 atoms): 24 s on 16 vCPUs (AMD EPYC).", "rev-vdW-DF2 single point on a slab in our DFT code, with a search for lower electronic states, 3 runs (84 to 92 atoms): 22 to 648 s each on 16 vCPUs (AMD EPYC, Intel Xeon).", "r²SCAN+rVV10 single point on a slab in our DFT code, with a search for lower electronic states, 2 runs (84 to 92 atoms): 85 to 371 s each on 16 vCPUs (AMD EPYC, Intel Xeon).", "optB88-vdW single point on a slab in our DFT code, with a search for lower electronic states, 2 runs (84 to 92 atoms): 35 to 72 s each on 16 vCPUs (AMD EPYC).", "RPBE single point on a slab in our DFT code, with a search for lower electronic states, 2 runs (84 to 92 atoms): 26 to 54 s each on 16 vCPUs (AMD EPYC, Intel Xeon).", "searches for saddles and their ends with a learned potential, and not DFT (92 atoms): 13 s on one shared H100.", "rev-vdW-DF2 force constants of an adsorbate by finite differences in our DFT code, 2 runs (92 atoms): 658 to 994 s each on 16 vCPUs (Intel Xeon)."]}